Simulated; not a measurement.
{"formula": "SrRh3Si7", "space_group": "R-3c", "property": "relaxed structure and formation energy", "method": {"name": "r²SCAN", "program": "dft", "known_error": "On alloys and other crystals with few anions or none in our tests, it missed measured formation enthalpies by 0.05 eV per atom and volumes by 1.5% on average. Its competing phases and elements may have used any of our builds. Put on one zero, their energies agreed within 0.13 meV per atom in nine of ten, but about one magnetic run in fifty ended in another state."}, "notes": ["A learned potential took the relaxation's first steps, and DFT finished it. No distortion of lower symmetry was looked for, except any that an order of spins or orbitals brings, so the crystal may be unstable against one.", "The hull is built from a list of measured and predicted phases of these elements, in the same method. Most of those were relaxed by a learned potential and then loosely by DFT, which in a few left the potential's cell as it was.", "In our tests the cohesive energies of 22 transition metals missed by 0.4 eV per atom on average, and a compound carries its elements' errors in proportion.", "The states at the Fermi level are averaged over about 0.1 eV.", "A label such as Si1 counts that element's sites, in the structure's order.", "The formation energy is relative to fcc Sr (ferromagnetic in r²SCAN, unlike the real metal; the moments lower that metal by about 8 meV per Sr atom), fcc Rh and diamond Si.", "Our list of phases has no other structure of this formula, so none was compared."], "structure": {"cell": {"a": 7.661, "c": 20.127}, "sites": [["Sr", "6b", 0, 0, 0], ["Rh", "18e", 0.3186, 0, 0.25], ["Si", "6a", 0, 0, 0.25], ["Si", "36f", 0.0114, 0.1991, 0.1381]], "relaxed_in": "r²SCAN", "before_relaxation": {"source": "a guess, made by putting other elements into a known structure and scaling its cell", "space_group": "R-3c", "cell": {"a": 7.682, "c": 20.246}, "sites": [["Sr", "6b", 0, 0, 0], ["Rh", "18e", 0.3204, 0, 0.25], ["Si", "6a", 0, 0, 0.25], ["Si", "36f", 0.0132, 0.2037, 0.137]]}}, "values": {"formation_energy_eV_per_atom": -0.562, "energy_above_hull_meV_per_atom": 42, "cohesive_energy_eV_per_atom": 5.18, "band_gap_eV": 0.0, "states_at_fermi_level_per_eV_per_atom": 0.26, "unenhanced_sommerfeld_coefficient_mJ_per_K2_per_mol_of_atoms": 0.61, "density_g_per_cm3": 5.77, "volume_Å3_per_atom": 15.5, "magnetic_order": "none", "dimensions_of_bonding": 3, "is_polar": false, "nearest_neighbours_Å": {"Rh–Si": 2.44, "Sr–Rh": 3.1}, "neighbours": {"Sr": "6 Rh at 3.10 Å and 12 Si (6 at 3.15 and 6 at 3.23 Å)", "Rh": "7 Si at 2.44 to 2.54 Å and 2 Sr at 3.10 Å", "Si1": "3 Rh at 2.44 Å and 6 Si at 2.70 Å", "Si2": "3 Rh (1 at 2.45, 1 at 2.50 and 1 at 2.54 Å), 5 Si at 2.57 to 2.83 Å and 2 Sr at 3.15 and 3.23 Å"}, "lowest_mixture_of_other_formulas": [{"formula": "SrRh2Si2", "space_group": "I4/mmm", "share_of_atoms": 0.455, "formation_energy_eV_per_atom": -0.983, "structure_is_by_analogy": true}, {"formula": "Si", "share_of_atoms": 0.333}, {"formula": "Rh3Si4", "space_group": "Pnma", "share_of_atoms": 0.212, "formation_energy_eV_per_atom": -0.739, "structure_is_from": "the Materials Project"}], "energy_above_that_mixture_meV_per_atom": 42}, "notes_on_the_results": {"notes": ["No moments survive from a start with parallel spins."]}, "run_times": {"relaxation_and_ground_state": ["The learned potential PET-MAD, first guess at the structure, which DFT may not use (22 atoms): 12 s on 4 vCPUs (Intel Xeon).", "r²SCAN single point, 2 runs (22 atoms): 10 s (100 k-points, light settings) and 11 s (3×3×3 k-mesh, spin-polarised) on 4 vCPUs (AMD EPYC).", "r²SCAN single point, 2 runs (22 atoms): 8 s (100 k-points, spin-polarised, light settings) and 11 s (320 k-points) on 16 vCPUs.", "r²SCAN relaxation (22 atoms, 5×5×5 k-mesh, 4 steps): 8 s on 16 vCPUs (AMD EPYC).", "r²SCAN single point with band energies (22 atoms, 5×5×5 k-mesh, bands at 90 k-points): 10 s on 16 vCPUs (AMD EPYC).", "Together these used 12 vCPU-minutes."]}}